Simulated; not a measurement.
{"formula": "CuReF6", "space_group": "P-1", "property": "altermagnetism and spin splitting", "method": {"name": "r²SCAN", "program": "dft", "known_error": "Its classing of a given order agreed with a second analysis for all 137 antiferromagnets in our tests, so it is as sure as the calculated order and structure."}, "notes": ["The values leave out spin–orbit coupling.", "The remaining notes are on the crystal's structure and ground state.", "The magnetic orders were compared without spin–orbit coupling, which is strong on Re, and can change which is lowest.", "r²SCAN can choose the wrong magnetic order, or give one to a crystal that really has none."], "caution": "The crystal's structure or ground state is in some doubt; see the notes after the results.", "structure": {"cell": {"a": 4.949, "b": 5.03, "c": 5.38, "alpha": 63.91, "beta": 89.75, "gamma": 61.32}, "sites": [["Cu", "1a", 0, 0, 0], ["Re", "1f", 0.5, 0, 0.5], ["F", "2i", 0.1162, 0.1386, 0.2507], ["F", "2i", 0.248, 0.1469, 0.745], ["F", "2i", 0.4174, 0.4652, 0.2662]], "relaxed_in": "r²SCAN", "starting_structure": "a calculated one from the Alexandria database"}, "values": {"is_altermagnet": false, "largest_spin_moment_within_a_sphere_μB": 1.32}, "ground_state": {"method": "r²SCAN", "program": "dft", "energy_above_hull_meV_per_atom": 0, "magnetic_order": "antiferromagnetic"}, "notes_on_the_results": {"notes": ["In the calculated order, spins are opposed in all of the Cu–Re pairs at 3.65 Å and in all at 3.66 Å. The real crystal's pattern can be another.", "It isn't an altermagnet, since a translation takes one spin's atoms to the other's, which makes the two spins' bands the same at every k-point. None of the orders that were searched is one.", "The remaining notes are on the crystal's structure and ground state.", "The crystal's relaxation began in space group R-3 with 8 atoms in the primitive cell, and didn't keep that symmetry.", "Without a U, the gap in r²SCAN of a compound with moments on an open d shell can be several times too narrow."]}}